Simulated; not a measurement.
{"formula": "Fe2Ni6Ga", "space_group": "C2/m", "property": "relaxed structure and formation energy", "method": {"name": "r²SCAN", "program": "dft", "known_error": "On magnetic metals in our tests, it missed measured formation enthalpies by 0.08 eV per atom and volumes by 2% on average. Its competing phases and elements may have used any of our builds. Put on one zero, their energies agreed within 0.13 meV per atom in nine of ten, but about one magnetic run in fifty ended in another state."}, "notes": ["A learned potential took the relaxation's first steps, and DFT finished it. No distortion of lower symmetry was looked for, except any that an order of spins or orbitals brings, so the crystal may be unstable against one.", "The hull is built from a list of measured and predicted phases of these elements, in the same method. Most of those were relaxed by a learned potential and then loosely by DFT, which in a few left the potential's cell as it was.", "In our tests the cohesive energies of 22 transition metals missed by 0.4 eV per atom on average, and a compound carries its elements' errors in proportion.", "The states at the Fermi level are averaged over about 0.1 eV.", "A label such as Ni1 counts that element's sites, in the structure's order.", "The formation energy is relative to ferromagnetic bcc Fe, ferromagnetic fcc Ni and α-Ga.", "Our list of phases has no other structure of this formula, so none was compared.", "r²SCAN puts the magnetic metals Cr, Fe and Co too low in energy beside many of their compounds, so one that has been made can seem unstable, most of all where that element is among its competing phases. In our tests, the formation energies of CoSb, Co₂P, Zr₂Co, HfCo₂, FeGe, FeSi and Cr₃Si lay about 0.1 to 0.2 eV per atom above measured ones, but those of Pt's alloys with Cr or Fe (CrPt₃, FePt, FePt₃ and Fe₃Pt) lay about as far below.", "r²SCAN can give a metal moments that are too large, or that the real one lacks, and can choose the wrong order."], "values": {"formation_energy_eV_per_atom": -0.149, "energy_above_hull_meV_per_atom": 45, "cohesive_energy_eV_per_atom": 4.6, "band_gap_eV": 0.0, "states_at_fermi_level_per_eV_per_atom": 0.72, "unenhanced_sommerfeld_coefficient_mJ_per_K2_per_mol_of_atoms": 1.69, "density_g_per_cm3": 8.85, "volume_Å3_per_atom": 11.12, "magnetic_order": "ferromagnetic", "kind_of_order_is_decided_in_this_method": true, "net_moment_μB_per_formula_unit": 9.57, "dimensions_of_bonding": 3, "is_polar": false, "nearest_neighbours_Å": {"Fe–Ni": 2.41, "Ni–Ga": 2.46}, "neighbours": {"Fe": "10 Ni at 2.41 to 2.56 Å and 2 Ga at 2.63 Å [cuboctahedron]", "Ni1": "3 Fe (1 at 2.42 and 2 at 2.49 Å), 8 Ni at 2.48 to 2.54 Å and 1 Ga at 2.49 Å [cuboctahedron]", "Ni2": "3 Fe (1 at 2.41 and 2 at 2.47 Å) and 9 Ni at 2.45 to 2.51 Å [cuboctahedron]", "Ni3": "3 Ga (2 at 2.46 and 1 at 2.53 Å), 4 Fe (2 at 2.50, 1 at 2.55 and 1 at 2.56 Å) and 5 Ni (1 at 2.51, 2 at 2.54 and 2 at 2.57 Å) [cuboctahedron]", "Ga": "8 Ni (4 at 2.46, 2 at 2.49 and 2 at 2.53 Å) and 4 Fe at 2.63 Å [cuboctahedron]"}, "shortest_distances_of_other_pairs_Å": {"Fe–Fe": 3.59, "Ga–Ga": 3.59}, "lowest_mixture_of_other_formulas": [{"formula": "FeNi3", "space_group": "Pm-3m", "share_of_atoms": 0.518, "formation_energy_eV_per_atom": -0.13, "structure_is_from": "the Materials Project"}, {"formula": "Ni5Ga3", "space_group": "Cmmm", "share_of_atoms": 0.296, "formation_energy_eV_per_atom": -0.359, "structure_is_from": "the Materials Project"}, {"formula": "FeNi", "space_group": "P4/mmm", "share_of_atoms": 0.185, "formation_energy_eV_per_atom": -0.105, "structure_is_from": "the Materials Project"}], "energy_above_that_mixture_meV_per_atom": 45}, "structure": {"cell": {"a": 7.771, "b": 3.593, "c": 7.463, "beta": 106.08}, "sites": [["Fe", "4i", 0.3197, 0, 0.7645], ["Ni", "4i", 0.0048, 0, 0.3344], ["Ni", "4i", 0.3359, 0, 0.447], ["Ni", "4i", 0.3387, 0, 0.1115], ["Ga", "2a", 0, 0, 0]], "relaxed_in": "r²SCAN", "before_relaxation": {"source": "a calculated one from the Alexandria database", "space_group": "C2/m", "cell": {"a": 7.914, "b": 3.585, "c": 7.549, "beta": 107.01}, "sites": [["Fe", "4i", 0.3201, 0, 0.7641], ["Ni", "4i", 0.0049, 0, 0.3338], ["Ni", "4i", 0.3353, 0, 0.445], ["Ni", "4i", 0.3378, 0, 0.1113], ["Ga", "2a", 0, 0, 0]]}}, "notes_on_the_results": {"notes": ["The relaxed crystal is itself among the listed phases, one from Alexandria."]}, "run_times": {"relaxation_and_ground_state": ["The learned potential PET-OMat, first guess at the structure, which DFT may not use (9 atoms): 7 s on 4 vCPUs (AMD EPYC).", "r²SCAN single point, 2 runs (9 atoms): 14 s (98 k-points, spin-polarised) and 16 s (540 k-points, light settings) on 4 vCPUs.", "r²SCAN single point, 18 runs (spin-polarised): from 10 s (9 atoms, 540 k-points, light settings) to 75 s (36 atoms, 180 k-points, light settings) on 16 vCPUs (AMD EPYC), summing to 8.3 min.", "r²SCAN relaxation, 2 runs (spin-polarised): 18 s (9 atoms, 384 k-points, 5 steps) and 30 s (18 atoms, 192 k-points, 6 steps) on 16 vCPUs (AMD EPYC).", "r²SCAN single point (9 atoms, 540 k-points, spin-polarised, light settings): 43 s on 16 vCPUs (AMD EPYC).", "r²SCAN single point with band energies, 2 runs (9 atoms, 960 k-points, spin-polarised): 29 s (bands at 296 k-points) and 30 s (bands at 297 k-points) on 16 vCPUs (AMD EPYC).", "Together these used 2.9 vCPU-hours."]}}